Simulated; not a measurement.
{"formula": "HgCd7Te8", "space_group": "F-43m", "property": "point defect", "of": {"defect": "Te vacancy", "site": ["Te", "16e", 0.8747, 0.8747, 0.8747]}, "method": {"name": "DD-RSH-CAM supercell at one k-point, with the atoms relaxed from where r²SCAN+rVV10 left them after a search in PBEsol, and corrected for its size, with r²SCAN+rVV10's changes of energy in a larger supercell of 128 atoms", "program": "VASP 6.6.1, with our DFT code for the band gap and the permittivities, and pydefect 0.10.1 for the correction", "known_error": "Seven anion vacancies' levels were 0.2 eV from measured ones on average; those tests had no larger supercell and no relaxation in the hybrid."}, "notes": ["Only the nearest neighbours are listed, so longer bonds may be left out. An element's sites are numbered in the order in which the structure lists them.", "The remaining notes are on the crystal's structure and ground state.", "Without spin–orbit coupling, a narrow gap in r²SCAN+rVV10 of a compound of Sb, Te, Hg or Tl can be too wide as well as too narrow.", "With spin–orbit coupling a gap in r²SCAN+rVV10 is usually too narrow, so it needn't be nearer the real one than the gap without."], "caution": "Some of these results are doubtful; see the notes after them.", "structure": {"cell": {"a": 13.037}, "sites": [["Hg", "4a", 0, 0, 0], ["Cd", "4b", 0.5, 0.5, 0.5], ["Cd", "24g", 0.0003, 0.25, 0.25], ["Te", "16e", 0.375, 0.375, 0.375], ["Te", "16e", 0.8747, 0.8747, 0.8747]], "relaxed_in": "r²SCAN+rVV10", "starting_structure": "an ordered model of a disordered alloy, made by putting other elements into a structure from the Materials Project or the Crystallography Open Database and relaxing it with the learned potential PET-OMat"}, "values": {"host_band_gap_eV": 1.64, "stable_charges": [2, 0], "further_charges_may_be_stable": true, "transition_levels": [{"charges": "+2/0", "above_valence_band_eV": 0.85, "below_conduction_band_eV": 0.79}]}, "ground_state": {"method": "r²SCAN+rVV10", "program": "our DFT code", "energy_above_hull_meV_per_atom": 2, "magnetic_order": "none"}, "notes_on_the_results": {"notes": ["Charges from +2 to 0 were calculated, in a supercell of 64 atoms whose images lie 13.0 Å apart. There, at one mean-value k-point, away from Γ, VASP relaxed 15 defect structures with PBEsol, and then, with r²SCAN+rVV10, the best at each charge that the defect held. A relaxation stops, often at its first step in the second functional, once it is predicted to gain under 4 meV more in the first or 8 meV in the second, and that gain is counted. One that runs out of steps may have up to 50 meV left. The size correction (after Kumagai and Oba) uses a static permittivity of 11.7. Each of two sites of Te had its own search through the charges. The numbers here are for the site Te2, on which the defect costs least in r²SCAN+rVV10, to within 0.1 eV, in mid-gap.", "VASP then relaxed the perfect cell and two of the defect's structures in DD-RSH-CAM, on the same lattice but without dispersion forces. The perfect cell's atoms moved by up to 0.02 Å, which gained 0.01 eV, and the defect's structures were given the same moves beforehand. The valence-band top is the perfect cell's highest level, moved by r²SCAN's step from its k-point to the true top, and the gap of 1.6 eV is DD-RSH-CAM's by our DFT code. These values leave out spin–orbit coupling, which narrows the ground state's gap by 0.25 eV. DD-RSH-CAM's share of exact exchange falls from 100% at short range to 12% at long range, which is the inverse of the crystal's electronic permittivity, and is half way between at 0.4 Å.", "With r²SCAN+rVV10, VASP also relaxed the states that are stable or nearly so in a larger supercell, of 128 atoms whose images lie 18.4 Å apart, and corrected them likewise. That changed their energies by +0.03 eV at +2 and +0.05 eV at 0. DD-RSH-CAM wasn't run in that cell, and its energies at those charges are given the same changes.", "As the Fermi level rises through the gap, the defect's charge goes from +2 to 0. (+2/0) lies 0.85 eV above the valence-band top and 0.79 eV below the conduction-band bottom. It takes more than one electron at once (negative U), and there the charge +1 lies 0.76 eV higher by a hydrogen-like estimate. No negative state was found to be stable in the gap.", "Counting from the valence-band top, the study from r²SCAN+rVV10's energies, in HSE06's gap of 1.3 eV, has (+2/0) at 0.49 eV. That puts (+2/0) 0.79 eV below HSE06's conduction-band bottom.", "At a charge of +2, its nearest Hg (at first 2.82 Å away) moves about 0.6 Å outwards, and its 3 nearest Cd (at first 2.82 Å away) move about 0.6 Å outwards. At a charge of 0, one Hg atom nearby moves 1.8 Å towards the site, and then has 1 Cd at 3.02 Å and 2 Te at 3.38 to 3.48 Å.", "The defect's own relaxation in DD-RSH-CAM gained 0.03 eV at +2 and 0.07 eV at 0.", "No run was made at a negative charge, since the search stops where PBEsol shows no level of the defect's own for more electrons, so such a state isn't ruled out.", "The levels on the other site are only for information, and are from r²SCAN+rVV10's energies in the first supercell, counted from HSE06's valence-band top. On Te1 it costs 0.58 eV more in mid-gap, and has (+2/0) at 0.69 eV.", "The remaining notes are on the crystal's structure and ground state.", "The ground state's band edges weren't searched for again with spin–orbit coupling, so its gap with that may be too wide."]}, "run_times": {"this_property": ["Our DFT code, r²SCAN DFPT permittivity and Born charges with their ground state (16 atoms, 4×4×4 k-mesh, further k-points of its own for the field's response): 86 s on 16 vCPUs (AMD EPYC).", "Our DFT code, RPA@r²SCAN dielectric matrix at one q-point with its ground state (16 atoms, 1 k-point, 2,311 empty bands, 100 eV screening cutoff): 75 s on 16 vCPUs (AMD EPYC).", "Our DFT code, DD-RSH-CAM single point (16 atoms, 3×3×3 k-mesh): 1.8 min on 16 vCPUs (AMD EPYC).", "Our DFT code, DD-RSH-CAM's screened stand-in single point with band energies (16 atoms, 3×3×3 k-mesh, bands at 1 k-point): 2.5 min on 16 vCPUs (AMD EPYC).", "Our DFT code, r²SCAN single point, 2 runs (16 atoms): 5 s (16 k-points) and 16 s (4×4×4 k-mesh) on 4 vCPUs (AMD EPYC).", "Our DFT code, r²SCAN single point with band energies (16 atoms, 4×4×4 k-mesh, bands at 20 k-points): 15 s on 16 vCPUs (AMD EPYC).", "Our DFT code, r²SCAN single point with band energies, 2 runs (16 atoms, 4×4×4 k-mesh): 23 s (bands at 2 k-points) and 26 s (bands at 4 k-points) on 4 vCPUs (AMD EPYC).", "Our DFT code, HSE06 single point with band energies (16 atoms, 3×3×3 k-mesh, bands at 1 k-point): 93 s on 16 vCPUs (AMD EPYC).", "Our DFT code, r²SCAN DFPT Γ-point phonons, permittivity and Born charges with their ground state (16 atoms, 4×4×4 k-mesh, further k-points of its own for the field's response): 3.0 min on 16 vCPUs (AMD EPYC).", "pydefect, finite-size charge corrections, 14 runs: 2 to 4 s each on 4 vCPUs, summing to 38 s.", "Its runs, timed or not, include those on the perfect crystal, and the semilocal search for the defect's structures."]}}